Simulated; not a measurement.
{"formula": "HoBi2O4Br", "space_group": "P4/mmm", "property": "relaxed structure and formation energy", "method": {"name": "r²SCAN", "program": "our DFT code", "known_error": "On compounds of trivalent lanthanides with 4f in the core in our tests, it missed measured volumes by 1.5% and five formation enthalpies by 0.1 eV per atom on average. Its competing phases and elements may have used any of our builds. Put on one zero, their energies agreed within 0.13 meV per atom in nine of ten, but about one magnetic run in fifty ended in another state."}, "notes": ["A learned potential took the relaxation's first steps, and DFT finished it. No distortion of lower symmetry was looked for, except any that an order of spins or orbitals brings, so the crystal may be unstable against one.", "The values with spin–orbit coupling rest on a further run, with no atom moved. All the others leave it out. In our tests on four compounds of Pb, formation energies lay 0.12 eV per atom below measured enthalpies on average without the coupling, and 0.03 below with it.", "The hull is built from a list of measured and predicted phases of these elements, in the same method. Most of those were relaxed by a learned potential and then loosely by DFT, which in a few left the potential's cell as it was.", "Our list of phases has no other structure of this formula, so none was compared.", "Ho is calculated as trivalent, with its 4f electrons held in the core, so their moment and levels are left out. Its PAW file is pslibrary's, regenerated with an added f projector that was set by agreement with VASP.", "Holding 4f in the core leaves false steps in formation energy from one lanthanide to the next. In our tests against measurement, and relative to La₂O₃, the sesquioxides in plain r²SCAN are bound too weakly by 0.4 eV for each Pr, 0.25 for Nd and 0.1 for Sm, and too strongly by up to 0.1 for Tb to Er and 0.2 for Tm. Gd's and Lu's, with 4f in the valence, are 0.15 and 0.2 too weak on that scale. The steps are smaller in alloys. The energy above the hull mostly cancels these steps. A frozen 4f shell overstates the lanthanides' contraction. In our r²SCAN tests against measured cells, insulators' volumes were typically 2% too large with Pr or Nd and 1 to 2% too small with Dy to Tm, against 0.5% too large with Y, La or Lu.", "The gap in r²SCAN is typically 20 to 30% too narrow, by our tests.", "With spin–orbit coupling a gap in r²SCAN is usually too narrow, so it needn't be nearer the real one than the gap without.", "Its values with spin–orbit coupling are our DFT code's without it, plus the changes that VASP finds in r²SCAN, since our DFT code can't add it with our PAW files that hold 4f electrons in the core."], "structure": {"cell": {"a": 3.867, "c": 9.248}, "sites": [["Ho", "1a", 0, 0, 0], ["Bi", "2h", 0.5, 0.5, 0.2671], ["O", "4i", 0, 0.5, 0.1473], ["Br", "1b", 0, 0, 0.5]], "relaxed_in": "r²SCAN", "before_relaxation": {"source": "a measured one from the Crystallography Open Database", "space_group": "P4/mmm", "cell": {"a": 3.867, "c": 9.146}, "sites": [["Ho", "1a", 0, 0, 0], ["Bi", "2h", 0.5, 0.5, 0.2716], ["O", "4i", 0, 0.5, 0.153], ["Br", "1b", 0, 0, 0.5]]}}, "values": {"formation_energy_eV_per_atom": -2.196, "energy_above_hull_meV_per_atom": 0, "band_gap_eV": 1.84, "gap_is_direct": false, "least_direct_gap_eV": 2.24, "density_g_per_cm3": 8.73, "volume_Å3_per_atom": 17.28, "magnetic_order_without_4f_moments": "none", "formation_energy_with_spin_orbit_eV_per_atom": -2.103, "band_gap_with_spin_orbit_eV": 1.65, "least_direct_gap_with_spin_orbit_eV": 2.08, "dimensions_of_bonding": 3, "is_polar": false, "nearest_neighbours_Å": {"Bi–O": 2.23, "Ho–O": 2.37, "Bi–Br": 3.48}, "neighbours": {"Ho": "8 O at 2.37 Å [HoO₈ cube]", "Bi": "4 O at 2.23 Å and 4 Br at 3.48 Å", "O": "2 Bi at 2.23 Å and 2 Ho at 2.37 Å", "Br": "8 Bi at 3.48 Å"}, "shortest_distances_of_other_pairs_Å": {"Ho–Bi": 3.68, "Ho–Ho": 3.87, "Bi–Bi": 3.87}, "lowest_mixture_of_other_formulas": [{"formula": "Bi4O5Br2", "space_group": "P2_1", "share_of_atoms": 0.688, "formation_energy_eV_per_atom": -1.297, "structure_is_from": "the Materials Project"}, {"formula": "Ho2O3", "space_group": "Ia-3", "share_of_atoms": 0.312, "formation_energy_eV_per_atom": -3.946, "structure_is_from": "the Materials Project"}], "energy_above_that_mixture_meV_per_atom": -71}, "measured": ["Measured at an unlisted temperature: a = 3.867 Å and c = 9.146 Å (Schmidt et al., Zeitschrift für anorganische und allgemeine Chemie 626, 125, 2000; COD 1526523). The relaxed volume is 1.1% larger. In the measured cell, the relaxed fractional coordinates put every atom within 0.06 Å of its measured place.", "Measured: volume 17.10 Å³/atom (diffraction)."], "notes_on_the_results": {"notes": ["Through its 8 O, Ho shares edges with 4 Ho and 8 Bi. Through its 4 O and 4 Br, Bi shares faces with 5 Bi, edges with 4 Ho and 4 Bi, and corners with 8 Bi.", "The formation energy is relative to hcp Ho (taken without spin, though weak 5d moments would lower that metal by about 20 meV per atom in r²SCAN with 4f frozen), rhombohedral Bi, O₂ molecules and solid Br₂.", "The relaxed crystal is itself among the listed phases, one from the Materials Project, and the Materials Project or the COD lists a sample in its space group.", "No moments survive from a start with parallel spins.", "The band gap is indirect, from R to Γ. The least direct gap lies at Γ.", "In VASP's r²SCAN, the gap with spin–orbit coupling is 1.64 eV, against 1.82 eV without it. Its band edges weren't searched for again with spin–orbit coupling, so its gap with that may be too wide."]}, "run_times": {"relaxation_and_ground_state": ["Our DFT code, r²SCAN single point (8 atoms, 72 k-points, spin-polarised): 9 s on 4 vCPUs (AMD EPYC).", "Our DFT code, r²SCAN relaxation, 2 runs (8 atoms): 10 s (72 k-points, 6 steps) and 13 s (256 k-points, 2 steps) on 4 vCPUs (AMD EPYC).", "Our DFT code, r²SCAN single point with band energies, 2 runs (8 atoms, 72 k-points): 6 s (bands at 14 k-points) and 9 s (bands at 63 k-points) on 4 vCPUs (AMD EPYC)."]}}